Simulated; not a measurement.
{"formula": "Ti3PdO", "space_group": "I4/mcm", "property": "orbital make-up of the electronic states", "method": {"name": "r²SCAN, with Löwdin's projections of the states", "program": "our DFT code", "known_error": "In our tests on 61 crystals, our DFT code and VASP agreed within 0.05 eV on a centre and 1 point on a share nine times in ten, but another choice of orbitals often changes a share by 10 to 60% of itself, and typically moves a centre by 0.1 eV, or by 0.3 for an early metal's d and 0.7 for a metal's p."}, "notes": ["Our DFT code projects the states on free atoms' orbitals, made orthogonal by Löwdin's method, and our own script averages over energy, so counts and shares are approximate.", "A shell's centre is the mean energy of the middle 80% of its filled states, over all its element's atoms, and its marks are the means around their 10% and 90% points. Its count includes its share of the bonds, so a formally empty shell has one too.", "What a shell has below the lowest energy that is counted, as in the 2s bands of N, O and F, is left out, so its count can be short.", "Energies are from the Fermi level, and states are counted down to −12 eV. A shell may have gaps between its marks, so its centre is a mean and needn't be a level. Weight in a distant band can pull a mark far out, and the centre too.", "Densities of states are of both spins, and are converged to about 5%, except beside narrow peaks and in dips. Those at the Fermi level are averaged over about 0.1 eV, so beside a steep edge they take in its tail.", "The rest of the states lies in shells that aren't named, such as most elements' outer s, or in no orbital, as between the atoms. Most metals' empty p shells aren't projected on, so their neighbours' counts and shares take in part of that weight."], "caution": "The crystal's structure or ground state is in some doubt; see the notes after the results.", "structure": {"cell": {"a": 5.67, "c": 8.5}, "sites": [["Ti", "4a", 0, 0, 0.25], ["Ti", "8h", 0.203, 0.703, 0], ["Pd", "4b", 0, 0.5, 0.25], ["O", "4c", 0, 0, 0]], "relaxed_in": "r²SCAN", "starting_structure": "a calculated one from the Materials Project"}, "values": {"filled_shells": {"Ti 3d": {"electrons_per_atom": 2.8, "centre_eV": -1.88, "lower_mark_eV": -6.2, "upper_mark_eV": -0.3}, "Pd 4d": {"electrons_per_atom": 9.2, "centre_eV": -3.9, "lower_mark_eV": -4.4, "upper_mark_eV": -2.7}, "O 2p": {"electrons_per_atom": 4.9, "centre_eV": -7.97, "lower_mark_eV": -8.7, "upper_mark_eV": -6.9}}, "states_at_the_fermi_level_per_eV_per_atom": 0.67, "mean_states_per_eV_per_atom_in_ranges_from_the_fermi_level": {"−1.5 to 0 eV": 0.81, "−0.3 to 0 eV": 0.71, "0 to 0.3 eV": 0.7, "0 to 1.5 eV": 0.98}, "shares_at_the_fermi_level_percent": {"Ti 3d": 84, "Pd 4d": 8, "O 2p": 1, "the rest": 7}, "states_at_the_fermi_level_per_eV_per_atom_of_its_element": {"Ti 3d": 0.93, "Pd 4d": 0.28, "O 2p": 0.033}}, "ground_state": {"method": "r²SCAN", "program": "our DFT code", "energy_above_hull_meV_per_atom": 20, "magnetic_order": "ferromagnetic", "kind_of_order_is_decided_in_this_method": false}, "notes_on_the_results": {"notes": ["Within 1.5 eV of the Fermi level the density of states, per eV and atom and averaged over about 0.1 eV, is highest (1.17) at +1.10 eV. Within 1.5 eV of the Fermi level it is lowest (0.63) at +0.10 eV.", "The remaining notes are on the crystal's structure and ground state.", "The magnetic order is undecided, since the lowest states are too close to rank with confidence. DFT often gives a metal weak moments that the real one lacks, so this one's may not be real."]}, "run_times": {"this_property": ["Our DFT code, r²SCAN single point with density of states (10 atoms, 8×8×8 k-mesh, 16×16×16 k-mesh for the density of states, spin-polarised): 51 s on 16 vCPUs (AMD EPYC)."]}}